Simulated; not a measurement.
{"series": "A metal's adatom takes a ligand from the terrace and desorbs (the metal and its face: W on W(110); the element that it takes: F; the atoms of that element that it already has: 1; the atoms of that element on the cell's terrace: 1)", "what_changes": "its other ligands, which are O atoms", "about": "These values are gathered from the members' own records, and the series may have further members that aren't given here. A pair of members is compared in the methods that have both. The methods disagree on it if two put it in opposite orders, each by more than any stated margin, and it's otherwise too close to tell if one is within that margin. Signs are counted likewise. A percentage is null where the mean size is within the margin. Agreement between methods doesn't show that they're right.", "quantities": [{"quantity": "the barrier to the ligand's uptake, from the lowest earlier minimum, in eV", "methods_and_checks": ["Plane-wave PAW DFT on slabs in the DFT code, with no zero-point terms. A learned potential proposed the structures, r²SCAN+rVV10 converged them, and any other method is a single point on those. This sort of step hasn't been checked against measurements. In a related check of 14 measured bonds of H, O, Cl and I atoms to metals, r²SCAN+rVV10 overbound by a mean 12% (28% in the four with a halogen), where RPBE erred by 5%. RPBE has no dispersion term, so can put a state that dispersion binds, as it does a large adsorbed molecule, far too high. The methods' agreement is therefore also counted without it. Each member's path starts from just one arrangement. So a difference of several tenths of an eV, or as much as a barrier itself, may only reflect the side from which the ligand comes, or a missed path."], "members": [{"member": "0", "r²SCAN+rVV10": 0.57, "rev-vdW-DF2": 0.49, "RPBE": 0.41}, {"member": "1", "note": "Its own record lists a doubt. The barrier counts from before a move of 4.4 Å to the path's start, whose own saddle wasn't located. ", "r²SCAN+rVV10": 0.57, "rev-vdW-DF2": 0.49, "RPBE": 0.37}, {"member": "2", "note": "It counts from a form of the surface 0.10 eV below the prepared one. The barrier's saddle is that of the approach across the terrace, with the new bond's atoms still 3.3 Å apart. The barrier counts from before a move of 3.5 Å to the path's start, whose own saddle wasn't located. ", "r²SCAN+rVV10": 0.35, "rev-vdW-DF2": 0.24, "RPBE": -0.05}], "agreement": {"margin": 0.03, "all methods but RPBE": {"on_each_member's_sign": {"agree": 3, "disagree": 0}, "on_each_pair's_order": {"agree": 2, "disagree": 0, "too_close_to_tell": 1}}, "all methods": {"on_each_member's_sign": {"agree": 2, "disagree": 1}, "on_each_pair's_order": {"agree": 2, "disagree": 0, "too_close_to_tell": 1}}, "rev-vdW-DF2 against r²SCAN+rVV10": {"on_each_member's_sign": {"agree": 3, "disagree": 0}, "on_each_pair's_order": {"agree": 2, "disagree": 0, "too_close_to_tell": 1}, "mean_difference": -0.09, "mean_absolute_difference_as_percent_of_the_mean_size": 18.1, "mean_absolute_difference_in_changes_between_members_as_percent_of_their_mean_size": 13.6}, "RPBE against r²SCAN+rVV10": {"on_each_member's_sign": {"agree": 2, "disagree": 1}, "on_each_pair's_order": {"agree": 2, "disagree": 0, "too_close_to_tell": 1}, "mean_difference": -0.253, "mean_absolute_difference_as_percent_of_the_mean_size": 51.0, "mean_absolute_difference_in_changes_between_members_as_percent_of_their_mean_size": 109.1}}}, {"quantity": "the reaction energy of the ligand's uptake, to the lowest adsorbed product found, in eV", "methods_and_checks": ["Plane-wave PAW DFT on slabs in the DFT code, with no zero-point terms. A learned potential proposed the structures, r²SCAN+rVV10 converged them, and any other method is a single point on those. This sort of step hasn't been checked against measurements. In a related check of 14 measured bonds of H, O, Cl and I atoms to metals, r²SCAN+rVV10 overbound by a mean 12% (28% in the four with a halogen), where RPBE erred by 5%. RPBE has no dispersion term, so can put a state that dispersion binds, as it does a large adsorbed molecule, far too high. The methods' agreement is therefore also counted without it."], "members": [{"member": "0", "r²SCAN+rVV10": -0.23, "rev-vdW-DF2": -0.23, "RPBE": -0.09}, {"member": "1", "note": "Its own record lists a doubt.", "r²SCAN+rVV10": 0.37, "rev-vdW-DF2": 0.33, "RPBE": 0.27}, {"member": "2", "note": "It counts from a form of the surface 0.10 eV below the prepared one.", "r²SCAN+rVV10": 0.09, "rev-vdW-DF2": 0.02}]}, {"quantity": "the desorption energy of the lowest adsorbed product found, in eV", "methods_and_checks": ["Plane-wave PAW DFT on slabs in the DFT code, with no zero-point terms. A learned potential proposed the structures, r²SCAN+rVV10 converged them, and any other method is a single point on those. This sort of step hasn't been checked against measurements. In a related check of 14 measured bonds of H, O, Cl and I atoms to metals, r²SCAN+rVV10 overbound by a mean 12% (28% in the four with a halogen), where RPBE erred by 5%. RPBE has no dispersion term, so can put a state that dispersion binds, as it does a large adsorbed molecule, far too high. The methods' agreement is therefore also counted without it."], "members": [{"member": "0", "r²SCAN+rVV10": 6.52, "rev-vdW-DF2": 6.21, "RPBE": 5.22}, {"member": "1", "note": "Its own record lists a doubt.", "r²SCAN+rVV10": 5.05, "rev-vdW-DF2": 4.6, "RPBE": 3.56}, {"member": "2", "r²SCAN+rVV10": 4.39, "rev-vdW-DF2": 3.85, "RPBE": 2.51}], "agreement": {"margin": 0.03, "all methods but RPBE": {"on_each_member's_sign": {"agree": 3, "disagree": 0}, "on_each_pair's_order": {"agree": 3, "disagree": 0}}, "all methods": {"on_each_member's_sign": {"agree": 3, "disagree": 0}, "on_each_pair's_order": {"agree": 3, "disagree": 0}}, "rev-vdW-DF2 against r²SCAN+rVV10": {"on_each_member's_sign": {"agree": 3, "disagree": 0}, "on_each_pair's_order": {"agree": 3, "disagree": 0}, "mean_difference": -0.433, "mean_absolute_difference_as_percent_of_the_mean_size": 8.1, "mean_absolute_difference_in_changes_between_members_as_percent_of_their_mean_size": 10.8}, "RPBE against r²SCAN+rVV10": {"on_each_member's_sign": {"agree": 3, "disagree": 0}, "on_each_pair's_order": {"agree": 3, "disagree": 0}, "mean_difference": -1.56, "mean_absolute_difference_as_percent_of_the_mean_size": 29.3, "mean_absolute_difference_in_changes_between_members_as_percent_of_their_mean_size": 27.2}}}, {"quantity": "the reaction energy, to the product in the gas, in eV", "methods_and_checks": ["Plane-wave PAW DFT on slabs in the DFT code, with no zero-point terms. A learned potential proposed the structures, r²SCAN+rVV10 converged them, and any other method is a single point on those. This sort of step hasn't been checked against measurements. In a related check of 14 measured bonds of H, O, Cl and I atoms to metals, r²SCAN+rVV10 overbound by a mean 12% (28% in the four with a halogen), where RPBE erred by 5%. RPBE has no dispersion term, so can put a state that dispersion binds, as it does a large adsorbed molecule, far too high. The methods' agreement is therefore also counted without it."], "members": [{"member": "0", "r²SCAN+rVV10": 6.29, "rev-vdW-DF2": 5.97, "RPBE": 5.13}, {"member": "1", "note": "Its own record lists a doubt.", "r²SCAN+rVV10": 5.42, "rev-vdW-DF2": 4.93, "RPBE": 3.82}, {"member": "2", "note": "It counts from a form of the surface 0.10 eV below the prepared one.", "r²SCAN+rVV10": 4.48, "rev-vdW-DF2": 3.87, "RPBE": 2.34}], "agreement": {"margin": 0.03, "all methods but RPBE": {"on_each_member's_sign": {"agree": 3, "disagree": 0}, "on_each_pair's_order": {"agree": 3, "disagree": 0}}, "all methods": {"on_each_member's_sign": {"agree": 3, "disagree": 0}, "on_each_pair's_order": {"agree": 3, "disagree": 0}}, "rev-vdW-DF2 against r²SCAN+rVV10": {"on_each_member's_sign": {"agree": 3, "disagree": 0}, "on_each_pair's_order": {"agree": 3, "disagree": 0}, "mean_difference": -0.473, "mean_absolute_difference_as_percent_of_the_mean_size": 8.8, "mean_absolute_difference_in_changes_between_members_as_percent_of_their_mean_size": 16.0}, "RPBE against r²SCAN+rVV10": {"on_each_member's_sign": {"agree": 3, "disagree": 0}, "on_each_pair's_order": {"agree": 3, "disagree": 0}, "mean_difference": -1.63, "mean_absolute_difference_as_percent_of_the_mean_size": 30.3, "mean_absolute_difference_in_changes_between_members_as_percent_of_their_mean_size": 54.1}}}]}